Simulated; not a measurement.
{"material": "amorphous Sc₂Ti₂O₇ on 4H-SiC", "family": "amorphous insulators on GaN and silicon carbide", "design": {"channel": "4H-SiC", "host": "Ti", "guest": "Sc", "share": 0.5, "nitrogen": 0}, "what": "one cell of amorphous Sc₂Ti₂O₇", "formula": "Sc20Ti20O70", "method": "Quenched from the melt with the learned potential PET-MAD, which also gave the vibrations, and relaxed with its cell in r²SCAN (our DFT code). The gap with vibrations is from one snapshot, so its difference from the gap at rest is noisy. A gap is at Γ. It passes over one filled level for every 20 anions, and up to as many empty ones that are spread over fewer than ten atoms. The optical permittivity is from r²SCAN in VASP.", "check_against_measurements": {"summary": "Barriers for holes were compared with 18 photoemission values from three groups, mostly of simple oxides on GaN. A change of insulator within one group's values was 0.63 eV off, against 1.03 eV for predicting no change, but among the metal oxides alone it was hardly better than predicting no change. Barriers for electrons failed the same check (1.6 eV off, no better than no change), and oxynitrides, the interface's own dipole and the other properties are unchecked.", "properties": {"barrier for holes": {"bar": "missed, with an error in a change of 0.63 eV, where 0.5 was allowed and predicting no change gives 1.03", "least_change_taken_as_resolved": "0.65 eV"}}, "failed": {"barrier for electrons": "an error in a change of 1.63 eV, against a bar of 0.50 and 1.60 for predicting no change"}}, "known_limit": "Against 12 measured cases on GaN and SiC, ten of this method's conduction edges were within about 0.8 eV, as often high as low. MgO's was about 3 eV too low, and that of an oxide of Al and Ti 1.5 eV too high. So a change in the barrier for electrons between insulators was no better than predicting none.", "caveats": ["By our own rule, a cell is partly crystallised if its cations' strongest Bragg peak is over half a perfect crystal's. Glassy ones have 0.15 to 0.4 of it, and some lie between.", "The hybrid's gaps of these glasses can miss those of real films by about 2 eV either way. Silica's is 9.9 eV against a measured 8.9 (Afanas'ev and Stesmans, 2000), and MgO's barriers on GaN are 2.3 eV for holes and 0.1 for electrons, against a measured 1.2 and 2.8 (Supardan and colleagues, 2019)."], "quench_ps": 14.4, "partly_crystallised": false, "density_g_cm3": 3.539, "optical_permittivity_zz": 4.456, "gap_ev": {"r2scan": 3.778, "hse06": 5.0, "dielectric_dependent_pbe0": 5.516, "dielectric_dependent_pbe0_with_vibrations": 5.064}, "cations": {"Sc": {"anions_around": 5.85, "median_bond_angstrom": 2.109}, "Ti": {"anions_around": 5.35, "median_bond_angstrom": 1.912}}, "largest_force_left_ev_angstrom": 0.035, "structure_from_learned_potential": {"lattice_angstrom": [[11.209, 0.0, 0.0], [0.0, 11.209, 0.0], [0.0, 0.0, 11.209]], "sites_fractional": [["O", 0.6868, 0.0613, 0.9815], ["O", 0.3642, 0.7462, 0.8975], ["O", 0.1011, 0.6848, 0.6979], ["O", 0.4218, 0.5552, 0.0535], ["O", 0.7791, 0.8302, 0.0091], ["Sc", 0.1828, 0.2277, 0.6746], ["O", 0.6333, 0.9045, 0.1895], ["O", 0.3193, 0.8116, 0.1583], ["O", 0.8332, 0.4837, 0.4114], ["Ti", 0.197, 0.3675, 0.1845], ["O", 0.1311, 0.9076, 0.9249], ["Sc", 0.9478, 0.8774, 0.9762], ["O", 0.7404, 0.6342, 0.1939], ["O", 0.4184, 0.0254, 0.6625], ["Sc", 0.8069, 0.1131, 0.8617], ["O", 0.8678, 0.7311, 0.605], ["Sc", 0.6779, 0.3299, 0.3116], ["Ti", 0.7047, 0.574, 0.4689], ["Sc", 0.9912, 0.3986, 0.4742], ["Ti", 0.1267, 0.5849, 0.313], ["Sc", 0.9333, 0.627, 0.7591], ["O", 0.5682, 0.3617, 0.6825], ["O", 0.4442, 0.0619, 0.2206], ["Sc", 0.8067, 0.8545, 0.474], ["O", 0.3391, 0.327, 0.0887], ["O", 0.0815, 0.9125, 0.579], ["O", 0.016, 0.8598, 0.1373], ["O", 0.1631, 0.7474, 0.3512], ["O", 0.2686, 0.8521, 0.7325], ["O", 0.5597, 0.0862, 0.4806], ["O", 0.0954, 0.4003, 0.0694], ["Sc", 0.3448, 0.7983, 0.3449], ["O", 0.951, 0.8107, 0.3849], ["O", 0.6761, 0.1354, 0.7154], ["O", 0.8564, 0.5091, 0.0409], ["O", 0.6016, 0.8723, 0.8456], ["Ti", 0.6315, 0.9161, 0.0089], ["Ti", 0.1217, 0.0683, 0.9199], ["Ti", 0.707, 0.099, 0.5585], ["O", 0.9335, 0.1694, 0.7331], ["Ti", 0.0536, 0.5548, 0.0059], ["O", 0.48, 0.6789, 0.2628], ["O", 0.5071, 0.8861, 0.3845], ["O", 0.8706, 0.0296, 0.5454], ["O", 0.8461, 0.4611, 0.6938], ["Ti", 0.4201, 0.4131, 0.6278], ["O", 0.1364, 0.0585, 0.7421], ["Sc", 0.4992, 0.1905, 0.7489], ["Ti", 0.625, 0.7426, 0.2404], ["O", 0.7552, 0.2303, 0.4669], ["O", 0.1838, 0.2358, 0.871], ["O", 0.6751, 0.161, 0.2592], ["O", 0.8873, 0.9445, 0.789], ["Ti", 0.1349, 0.1263, 0.3707], ["Sc", 0.6822, 0.4826, 0.7562], ["O", 0.4914, 0.7936, 0.6553], ["Ti", 0.3249, 0.2205, 0.9519], ["Ti", 0.4865, 0.4142, 0.0293], ["Sc", 0.6667, 0.7724, 0.7091], ["O", 0.02, 0.4901, 0.8558], ["O", 0.2439, 0.0916, 0.0433], ["O", 0.4615, 0.3109, 0.9], ["Ti", 0.5921, 0.0284, 0.3016], ["Ti", 0.3335, 0.9844, 0.1412], ["O", 0.369, 0.5472, 0.6969], ["Ti", 0.0663, 0.8779, 0.2796], ["O", 0.0277, 0.6161, 0.1835], ["O", 0.8168, 0.3474, 0.1991], ["O", 0.0062, 0.0338, 0.3091], ["Ti", 0.7543, 0.3789, 0.0399], ["Sc", 0.339, 0.704, 0.6277], ["O", 0.3895, 0.3992, 0.4737], ["O", 0.7515, 0.6498, 0.82], ["Sc", 0.174, 0.7447, 0.8576], ["O", 0.1996, 0.2285, 0.2679], ["O", 0.3537, 0.6522, 0.4581], ["O", 0.3221, 0.8776, 0.5108], ["Sc", 0.8586, 0.1265, 0.3533], ["Sc", 0.9521, 0.349, 0.7763], ["Ti", 0.9718, 0.0174, 0.6766], ["Sc", 0.4192, 0.5266, 0.3583], ["Sc", 0.0401, 0.7358, 0.5318], ["Sc", 0.4247, 0.9111, 0.8278], ["O", 0.3496, 0.2759, 0.6848], ["O", 0.8123, 0.2932, 0.9136], ["O", 0.1916, 0.6217, 0.9911], ["O", 0.2219, 0.9727, 0.2853], ["Sc", 0.8856, 0.5147, 0.2293], ["O", 0.7452, 0.9881, 0.3739], ["O", 0.9849, 0.707, 0.9184], ["Ti", 0.4107, 0.7216, 0.0474], ["O", 0.0076, 0.2236, 0.4197], ["O", 0.0676, 0.5685, 0.4687], ["O", 0.642, 0.4744, 0.9467], ["O", 0.2074, 0.1172, 0.5239], ["Sc", 0.7372, 0.6544, 0.0034], ["O", 0.971, 0.0742, 0.9669], ["O", 0.4502, 0.9245, 0.0195], ["O", 0.6677, 0.9159, 0.5908], ["O", 0.5989, 0.3663, 0.1397], ["Ti", 0.4989, 0.9307, 0.5459], ["O", 0.4005, 0.0983, 0.8717], ["O", 0.2644, 0.5067, 0.2574], ["Ti", 0.2343, 0.9664, 0.6154], ["O", 0.6428, 0.5959, 0.6173], ["O", 0.6948, 0.7227, 0.4024], ["O", 0.5985, 0.4832, 0.3875], ["O", 0.0524, 0.4266, 0.3012], ["O", 0.5786, 0.7294, 0.0564], ["O", 0.0685, 0.3521, 0.6338]]}, "structure_after_r2scan": {"lattice_angstrom": [[11.111, 0.337, 0.012], [0.337, 11.299, -0.062], [0.012, -0.062, 11.134]], "sites_fractional": [["O", 0.6652, 0.0814, 0.9763], ["O", 0.3759, 0.746, 0.897], ["O", 0.0756, 0.6814, 0.723], ["O", 0.4217, 0.5604, 0.0535], ["O", 0.7799, 0.8575, 0.0063], ["Sc", 0.1984, 0.2114, 0.6711], ["O", 0.6352, 0.9179, 0.1882], ["O", 0.3226, 0.8195, 0.1484], ["O", 0.8627, 0.5096, 0.4325], ["Ti", 0.1978, 0.3596, 0.1961], ["O", 0.1334, 0.8983, 0.9197], ["Sc", 0.9522, 0.8764, 0.9776], ["O", 0.7638, 0.6651, 0.2009], ["O", 0.3954, 0.0141, 0.6566], ["Sc", 0.8029, 0.1147, 0.8679], ["O", 0.8493, 0.7278, 0.6096], ["Sc", 0.6348, 0.3307, 0.3334], ["Ti", 0.7215, 0.5952, 0.4756], ["Sc", 0.0084, 0.4024, 0.483], ["Ti", 0.1343, 0.584, 0.3168], ["Sc", 0.9226, 0.6114, 0.7802], ["O", 0.57, 0.3613, 0.6804], ["O", 0.4288, 0.0626, 0.2248], ["Sc", 0.8084, 0.8704, 0.4714], ["O", 0.3399, 0.3193, 0.0914], ["O", 0.0762, 0.897, 0.5862], ["O", 0.0146, 0.8522, 0.1411], ["O", 0.1749, 0.7412, 0.327], ["O", 0.2729, 0.8235, 0.716], ["O", 0.5462, 0.089, 0.4813], ["O", 0.0988, 0.3947, 0.0774], ["Sc", 0.3493, 0.7971, 0.3324], ["O", 0.959, 0.8056, 0.3957], ["O", 0.6729, 0.1383, 0.7164], ["O", 0.8362, 0.4976, 0.0575], ["O", 0.5998, 0.8865, 0.8407], ["Ti", 0.6248, 0.9344, 0.0041], ["Ti", 0.1172, 0.0626, 0.9166], ["Ti", 0.7021, 0.1032, 0.5548], ["O", 0.9369, 0.1628, 0.7475], ["Ti", 0.0551, 0.5538, 0.0188], ["O", 0.4904, 0.6902, 0.2407], ["O", 0.5104, 0.8867, 0.3779], ["O", 0.865, 0.0305, 0.5594], ["O", 0.8479, 0.4505, 0.7161], ["Ti", 0.4389, 0.4004, 0.5901], ["O", 0.1452, 0.0464, 0.7415], ["Sc", 0.498, 0.2028, 0.7555], ["Ti", 0.6345, 0.7619, 0.2457], ["O", 0.7374, 0.2361, 0.4661], ["O", 0.1654, 0.2366, 0.8628], ["O", 0.6482, 0.17, 0.2539], ["O", 0.8891, 0.9409, 0.7939], ["Ti", 0.1186, 0.1222, 0.3681], ["Sc", 0.6779, 0.4825, 0.7618], ["O", 0.5036, 0.796, 0.6499], ["Ti", 0.3092, 0.2271, 0.949], ["Ti", 0.4776, 0.4131, 0.0285], ["Sc", 0.6765, 0.7753, 0.7085], ["O", 0.0189, 0.4835, 0.8712], ["O", 0.2315, 0.0946, 0.0386], ["O", 0.4313, 0.3198, 0.8881], ["Ti", 0.5814, 0.0387, 0.304], ["Ti", 0.3241, 0.9888, 0.1394], ["O", 0.3719, 0.5316, 0.6572], ["Ti", 0.0623, 0.8762, 0.2839], ["O", 0.0213, 0.6036, 0.1897], ["O", 0.8045, 0.3361, 0.2238], ["O", 0.9892, 0.0356, 0.3094], ["Ti", 0.7476, 0.3701, 0.0546], ["Sc", 0.3705, 0.6965, 0.6038], ["O", 0.4704, 0.3828, 0.4247], ["O", 0.7383, 0.6452, 0.8319], ["Sc", 0.1911, 0.7358, 0.8529], ["O", 0.1972, 0.2178, 0.2718], ["O", 0.3797, 0.6438, 0.4332], ["O", 0.3256, 0.8645, 0.5012], ["Sc", 0.8441, 0.1564, 0.33], ["Sc", 0.9679, 0.336, 0.7948], ["Ti", 0.9722, 0.0123, 0.6822], ["Sc", 0.4489, 0.5314, 0.3157], ["Sc", 0.0274, 0.725, 0.554], ["Sc", 0.4211, 0.9094, 0.8221], ["O", 0.3619, 0.271, 0.6443], ["O", 0.827, 0.2823, 0.9373], ["O", 0.1875, 0.6187, 0.9872], ["O", 0.2102, 0.97, 0.2831], ["Sc", 0.8818, 0.5041, 0.2432], ["O", 0.7438, 0.0102, 0.378], ["O", 0.9492, 0.6913, 0.9495], ["Ti", 0.4301, 0.7269, 0.0494], ["O", 0.9917, 0.2316, 0.413], ["O", 0.0958, 0.5705, 0.4791], ["O", 0.6282, 0.4334, 0.9416], ["O", 0.189, 0.1005, 0.5198], ["Sc", 0.7673, 0.6777, 0.0138], ["O", 0.9693, 0.0665, 0.9764], ["O", 0.4449, 0.9364, 0.0138], ["O", 0.6653, 0.9244, 0.59], ["O", 0.5761, 0.3873, 0.1592], ["Ti", 0.4987, 0.9335, 0.5406], ["O", 0.3889, 0.1069, 0.8618], ["O", 0.2722, 0.4965, 0.2618], ["Ti", 0.2314, 0.9492, 0.6103], ["O", 0.6428, 0.5952, 0.6192], ["O", 0.6986, 0.7432, 0.4082], ["O", 0.6358, 0.5159, 0.3672], ["O", 0.0625, 0.4243, 0.3098], ["O", 0.5937, 0.7419, 0.049], ["O", 0.0764, 0.3376, 0.6398]]}, "run_times": ["r²SCAN and HSE06 on the channel's crystal in our DFT code (8 atoms): 8 s on 16 vCPUs (Intel Xeon).", "melt, quench and vibrations of the glass with PET-MAD, 6 runs (110 atoms): 2,311 to 3,301 s each on 4 vCPUs (AMD EPYC).", "r²SCAN relaxation of the glass in our DFT code, 6 runs (110 atoms): 186 to 826 s each on 16 vCPUs (AMD EPYC, Intel Xeon).", "levels of the glass in our DFT code, once with HSE06 and twice with dielectric-dependent PBE0, 6 runs (110 atoms): 238 to 871 s each on 16 vCPUs (AMD EPYC, Intel Xeon).", "melt and quench of the insulator on the channel with PET-MAD, 10 runs (279 atoms): 849 to 1,661 s each on 16 vCPUs (AMD EPYC, Intel Xeon).", "r²SCAN relaxation of the stack in our DFT code, 10 runs (375 atoms): 186 to 400 s each on 16 vCPUs (AMD EPYC, Intel Xeon)."]}